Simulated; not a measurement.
{"formula": "RbCoAsO4", "space_group": "R-3", "property": "band gap", "method": {"name": "HSE06, without phonons or spin–orbit coupling", "program": "dft", "known_error": "In our tests on 44 magnetic insulators of 3d metals, HSE06 missed the measured gap, mostly an edge of absorption, by 0.7 eV on average, and was usually too wide."}, "notes": ["Whether the gap is direct is judged in the zone of the magnetic cell, which is twice as large as the crystal's primitive cell and folds its bands.", "Excitations within a partly filled d shell can absorb light far below this gap.", "The remaining notes are on the crystal's structure and ground state.", "r²SCAN+U can choose the wrong magnetic order, or give one to a crystal that really has none."], "structure": {"cell": {"a": 5.077, "c": 29.722}, "sites": [["Rb", "6c", 0, 0, 0.2107], ["Co", "6c", 0, 0, 0.3353], ["As", "6c", 0, 0, 0.0585], ["O", "6c", 0, 0, 0.1148], ["O", "18f", 0.0062, 0.3235, 0.9596]], "relaxed_in": "r²SCAN+U (U = 2.3 eV on Co)", "starting_structure": "a guess, made by putting other elements into another crystal's structure, and relaxing or resizing it with learned potentials"}, "values": {"band_gap_eV": 3.77, "gap_type": "direct", "least_direct_gap_eV": 3.77, "sizes_of_the_largest_moments_within_atomic_spheres_μB": {"Co": 2.64}}, "ground_state": {"method": "r²SCAN+U", "program": "dft", "energy_above_hull_meV_per_atom": 0, "band_gap_eV": 2.96, "magnetic_order": "antiferromagnetic"}, "run_times": {"this_property": ["HSE06 single point with band energies (28 atoms, 16 k-points, bands at 4 k-points, spin-polarised): 3.6 min on 16 vCPUs (Intel Xeon)."]}}